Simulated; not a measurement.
{"formula": "Ag2Se", "space_group": "Pnma", "property": "elastic stiffness", "method": {"name": "r²SCAN, from the stresses under strains of about 1% with the atoms relaxed, at 0 K", "program": "dft", "known_error": "In our tests of r²SCAN on semiconductors and insulators without moments, the bulk modulus was typically 6% from the measured one (167 crystals), and the shear modulus 4%, mostly too high (57)."}, "notes": ["The constants are the independent ones, in Voigt's notation, with x along a and y in the plane of a and b.", "The first three moduli are a polycrystal's, as Hill's means of Reuss's and Voigt's bounds, and they give the sound speeds and the Debye temperature. The hydrostatic bulk modulus is a single crystal's, in the limit of zero pressure. The minimum conductivity is Cahill's estimate of what vibrations alone would carry in the same solid fully disordered, at high temperature, and isn't the crystal's.", "An elastically stable crystal can still have unstable vibrations.", "The remaining notes are on the crystal's structure and ground state.", "r²SCAN puts Cu's and Ag's filled d levels too high, so such a compound's gap is typically 0.6 to 1.1 eV too narrow, and can close."], "values": {"bulk_modulus_GPa": 62.7, "shear_modulus_GPa": 15.3, "young_modulus_GPa": 42.4, "poisson_ratio": 0.39, "elastically_stable": true, "elastic_constants_GPa": {"C11": 74.0, "C12": 55.5, "C13": 50.7, "C22": 98.4, "C23": 54.2, "C33": 77.6, "C44": 20.3, "C55": 14.2, "C66": 13.4}, "density_g_per_cm3": 8.0, "hydrostatic_bulk_modulus_GPa": 61.9, "bulk_modulus_bounds_GPa": [61.9, 63.4], "shear_modulus_bounds_GPa": [15.0, 15.6], "universal_anisotropy_index": 0.22, "bulk_over_shear_modulus": 4.1, "young_moduli_along_x_y_z_GPa": [34.2, 50.7, 38.3], "linear_compressibilities_along_x_y_z_per_TPa": [7.21, 2.59, 6.37], "longitudinal_sound_speed_km_per_s": 3.22, "transverse_sound_speed_km_per_s": 1.38, "mean_sound_speed_km_per_s": 1.56, "debye_temperature_K": 170, "minimum_lattice_thermal_conductivity_W_per_m_K": 0.45}, "measured": ["Measured on Ag2Se (P212121): Debye temperature 141 K (298 K).", "Measured on Ag2Se (naumannite, P212121): density 8.24 g/cm³ (calculated from X-ray cell).", "Measured on Ag2Se (P212121): density 8.216 g/cm³ (288 K).", "Measured on Ag2Se (P212121): density 8 g/cm³."], "structure": {"cell": {"a": 7.163, "b": 4.887, "c": 6.993}, "sites": [["Ag", "4c", 0.0763, 0.25, 0.2012], ["Ag", "4c", 0.3899, 0.25, 0.9292], ["Se", "4c", 0.2823, 0.25, 0.5307]], "relaxed_in": "r²SCAN", "starting_structure": "a calculated one from the Open Quantum Materials Database"}, "ground_state": {"method": "r²SCAN", "program": "dft", "energy_above_hull_meV_per_atom": 9, "magnetic_order": "none"}, "notes_on_the_results": {"notes": ["The remaining notes are on the crystal's structure and ground state.", "The crystal lies 9 meV per atom above another structure of this formula, a measured one (COD 2230972) in space group P2_12_12_1."]}, "run_times": {"this_property": ["r²SCAN relaxation in a fixed cell for the elastic constants, 7 runs (12 atoms, 1,400 k-points): from 2.8 min (3 steps) to 6.6 min (6 steps) on 16 vCPUs (AMD EPYC), summing to 37 min.", "r²SCAN single point for the elastic constants (12 atoms, 1,400 k-points): 37 s on 16 vCPUs (AMD EPYC).", "Together these used 10 vCPU-hours."]}}